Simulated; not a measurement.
{"formula": "Y5SbSe5", "space_group": "C2/m", "property": "plasma frequency and Fermi velocity", "method": {"name": "r²SCAN+rVV10", "program": "The DFT code and BoltzTraP2 26.3.1", "known_error": "In our tests on 28 metals, its plasma frequencies missed the measured ones by 13% in the median and were mostly too high, most of all in the magnets Fe and FeSn, at 1.7 and 2.6 times the measured."}, "notes": ["BoltzTraP2 interpolated the bands from 523 irreducible k-points. The sums over the Fermi surface are at 300 K, without spin–orbit coupling. The plasma frequency is Drude's, unscreened. All electrons are taken to have one mean free path λ, which isn't calculated. Correlations that make electrons heavier are left out."], "structure": {"cell": {"a": 12.948, "b": 5.826, "c": 8.227, "beta": 108.24}, "sites": [["Y", "2a", 0, 0, 0], ["Y", "4i", 0.332, 0, 0.6569], ["Y", "4i", 0.3345, 0, 0.1784], ["Sb", "2b", 0, 0.5, 0], ["Se", "2d", 0, 0.5, 0.5], ["Se", "4i", 0.1644, 0, 0.3351], ["Se", "4i", 0.1708, 0, 0.8375]], "relaxed_in": "r²SCAN+rVV10", "starting_structure": "a calculated one from the Alexandria database"}, "values": {"plasma_frequency_eV": 3.57, "rms_fermi_velocity_1e5_m_per_s": 6.72, "resistivity_times_mean_free_path_1e-16_ohm_m2": 26.8, "lowest_plasma_frequency_eV": 3.07, "highest_plasma_frequency_eV": 3.95, "resistivity_times_mean_free_path_along_best_axis_1e-16_ohm_m2": 22.6, "resistivity_times_mean_free_path_along_worst_axis_1e-16_ohm_m2": 33.6}, "ground_state": {"method": "r²SCAN+rVV10", "program": "dft", "energy_above_hull_meV_per_atom": 26, "magnetic_order": "none"}, "notes_on_the_results": {"notes": ["The plasma frequency is 3.95 eV along b, 3.63 at 26° from the normal to the ab plane and 3.07 along [10−1], with a root mean square of 3.57. On their own k-mesh, these sums have 0.29 states per eV and atom at the Fermi level.", "The resistivity times λ is 22.6 × 10⁻¹⁶ Ω m² along b, 26.4 at 23° from [101] and 33.6 at 3° from [10−1], with a harmonic mean of 26.8."]}, "run_times": {"this_property": ["r²SCAN+rVV10 single point with band energies, 5 runs (11 atoms, 180 k-points): from 13 s (bands at 72 k-points) to 30 s (bands at 523 k-points) on 16 vCPUs (AMD EPYC), summing to 1.9 min.", "BoltzTraP2, band interpolation and Boltzmann transport, 3 runs (11 atoms): from 4 s (4 bands, 72 irreducible k-points) to 4 s (5 bands, 523 irreducible k-points) on 4 vCPUs (AMD EPYC), summing to 12 s.", "Together these used 31 vCPU-minutes."]}}